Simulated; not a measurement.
{"material": "amorphous Fe₄₈P₂₁Co₁₇B₁₄", "nominal_atomic_percent": {"B": 14.0, "Co": 17.0, "Fe": 48.0, "P": 21.0}, "how_its_cells_were_made": "The learned potential PET-OMat-S 1.0 cooled 4 melts of about 100 atoms (starting temperature 2400 to 2500 K) at 66 to 70 K/ps, with its pressure corrected to DFT's, to 45% of their starting temperature, and then to 300 K in a few ps. VASP, in r²SCAN at one k-point, with collinear spin from a ferromagnetic start, then relaxed each glass's atoms and volume at 0 K. So fast a quench leaves more disorder than a real glass has, and the composition may really crystallise or unmix.", "cell": "Number 1 of 4. One cell's values scatter about the glass's.", "atoms_in_the_cell": {"B": 14, "Co": 17, "Fe": 48, "P": 21}, "structure": {"method": "A learned potential's quench, relaxed in r²SCAN by VASP.", "cubic_cell_side_angstrom": 10.252, "positions_angstrom": {"B": [[5.45, 3.77, 1.76], [2.11, 9.96, 9.32], [0.43, 8.99, 4.58], [9.93, 6.73, 9.57], [2.39, 1.69, 6.05], [7.79, 5.6, 4.18], [3.86, 4.08, 2.62], [0.69, 0.97, 2.22], [0.72, 4.78, 6.52], [4.17, 7.07, 7.56], [7.57, 6.61, 2.8], [2.26, 1.26, 10.23], [6.67, 2.49, 6.72], [7.3, 3.81, 7.91]], "Co": [[1.5, 0.73, 4.08], [1.36, 7.85, 9.38], [3.61, 5.26, 8.29], [2.23, 3.44, 7.19], [5.01, 2.55, 3.35], [3.12, 7.53, 5.86], [5.06, 0.36, 1.96], [4.86, 5.87, 5.8], [0.88, 1.44, 8.58], [0.03, 9.34, 2.61], [9.21, 4.14, 7.35], [0.55, 2.48, 5.87], [7.08, 4.96, 1.39], [0.33, 2.37, 0.67], [2.99, 5.59, 3.98], [9.29, 0.34, 4.48], [3.07, 7.16, 1.88]], "Fe": [[5.95, 4.16, 9.65], [0.91, 6.65, 5.33], [8.3, 3.26, 9.66], [7.63, 8.95, 2.81], [8.87, 1.07, 1.97], [2.29, 3.42, 9.84], [0.76, 6.88, 2.93], [5.58, 5.24, 3.43], [0.07, 2.73, 3.25], [10.14, 4.96, 0.46], [0.4, 10.09, 0.15], [4.24, 7.42, 9.63], [5.43, 9.58, 4.25], [1.15, 0.02, 6.37], [9.63, 6.52, 7.21], [4.42, 5.3, 0.93], [7.47, 3.53, 3.62], [2.05, 4.62, 1.77], [9.02, 7.48, 4.26], [0.99, 5.42, 8.55], [3.23, 8.9, 7.9], [7.39, 9.95, 7.46], [7.37, 5.62, 6.25], [5.57, 8.23, 6.54], [6.57, 7.33, 4.47], [2.33, 8.62, 3.85], [8.25, 0.75, 9.65], [8.13, 5.72, 9.06], [2.5, 2.24, 2.08], [3.11, 1.19, 7.98], [9.24, 5.32, 2.69], [6.99, 1.28, 5.18], [2.44, 10.09, 1.64], [4.31, 2.31, 0.43], [9.53, 8.74, 6.35], [4.15, 10.2, 9.76], [6.77, 2.35, 1.25], [6.02, 1.83, 8.58], [5.92, 6.21, 8.1], [8.5, 7.07, 0.99], [2.72, 3.13, 4.42], [4.56, 1.87, 6.07], [5.8, 7.36, 1.97], [8.5, 1.91, 7.36], [9.47, 4.76, 5.08], [9.03, 8.46, 9.09], [5.54, 4.0, 7.15], [3.49, 10.02, 5.65]], "P": [[1.27, 8.19, 1.24], [5.02, 0.0, 7.45], [7.61, 7.62, 7.56], [8.81, 2.52, 5.1], [8.76, 3.38, 1.64], [5.75, 3.63, 5.09], [6.85, 0.95, 3.02], [2.71, 5.28, 6.2], [6.2, 0.51, 0.11], [4.38, 7.36, 3.94], [6.3, 6.49, 10.24], [0.98, 4.76, 3.77], [1.3, 8.01, 7.16], [8.58, 9.32, 0.86], [9.67, 0.02, 7.97], [2.5, 6.0, 10.11], [4.09, 3.15, 8.47], [7.58, 9.29, 5.24], [0.2, 3.41, 8.91], [3.65, 0.77, 3.62], [4.29, 8.78, 1.17]]}}, "density": {"method": "The volume that VASP's r²SCAN gave after the learned potential's quench.", "known_error": "Against 31 measured amorphous metals it was 3% high on average, and its root-mean-square error in a change was 9%.", "g_per_cm3": 6.91}}